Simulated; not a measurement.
{"formula": "Tl5Br4Cl", "space_group": "Immm", "property": "relaxed structure and formation energy", "method": {"name": "r²SCAN+rVV10", "program": "our DFT code"}, "notes": ["A learned potential took the relaxation's first steps, and DFT finished it. No distortion of lower symmetry was looked for, except any that an order of spins or orbitals brings, so the crystal may be unstable against one.", "The values with spin–orbit coupling rest on a further run, with no atom moved. All the others leave it out. In our tests on six compounds, our DFT code and VASP differed by 0.01 eV per atom on average in the coupling's effect on the formation energy.", "The hull is built from a list of measured and predicted phases of these elements, in the same method. Most of those were relaxed by a learned potential and then loosely by DFT, which in a few left the potential's cell as it was.", "Without spin–orbit coupling, which lowers free atoms of Tl, Pb, Bi and Po, the cohesive energy is too high.", "A label such as Tl1 counts that element's sites, in the structure's order.", "The formation energy is relative to hcp Tl, solid Br₂ and Cl₂ molecules.", "Our list of phases has no other structure of this formula, so none was compared.", "Without spin–orbit coupling, the gap in r²SCAN+rVV10 of a halide of Tl or Pb is typically about 10% too narrow.", "With spin–orbit coupling a gap in r²SCAN+rVV10 is usually too narrow, so it needn't be nearer the real one than the gap without."], "values": {"formation_energy_eV_per_atom": -0.97, "energy_above_hull_meV_per_atom": 36, "cohesive_energy_eV_per_atom": 2.87, "band_gap_eV": 2.32, "gap_is_direct": true, "least_direct_gap_eV": 2.32, "density_g_per_cm3": 6.5, "volume_Å3_per_atom": 35.15, "magnetic_order": "none", "formation_energy_with_spin_orbit_eV_per_atom": -0.885, "band_gap_with_spin_orbit_eV": 2.08, "least_direct_gap_with_spin_orbit_eV": 2.08, "dimensions_of_bonding": 3, "is_polar": false, "nearest_neighbours_Å": {"Tl–Cl": 3.18, "Tl–Br": 3.28}, "neighbours": {"Tl1": "2 Cl at 3.28 Å and 4 Br at 3.29 Å [TlCl₂Br₄ octahedron]", "Tl2": "6 Br (2 at 3.28 and 4 at 3.30 Å) [TlBr₆ octahedron]", "Tl3": "2 Cl at 3.18 Å and 4 Br (2 at 3.28 and 2 at 3.31 Å) [TlCl₂Br₄ octahedron]", "Br1": "6 Tl (2 at 3.28, 2 at 3.29 and 2 at 3.30 Å)", "Br2": "6 Tl (2 at 3.28, 2 at 3.30 and 2 at 3.31 Å)", "Cl": "6 Tl (4 at 3.18 and 2 at 3.28 Å)"}, "lowest_mixture_of_other_formulas": [{"formula": "TlBr", "space_group": "Pm-3m", "share_of_atoms": 0.8, "formation_energy_eV_per_atom": -0.954, "structure_is_from": "the Materials Project"}, {"formula": "TlCl", "space_group": "Pm-3m", "share_of_atoms": 0.2, "formation_energy_eV_per_atom": -1.214, "structure_is_from": "the Materials Project"}], "energy_above_that_mixture_meV_per_atom": 36}, "structure": {"cell": {"a": 4.64, "b": 6.555, "c": 23.115}, "sites": [["Tl", "2a", 0, 0, 0], ["Tl", "4i", 0, 0, 0.2024], ["Tl", "4i", 0, 0, 0.4059], ["Br", "4j", 0.5, 0, 0.1009], ["Br", "4j", 0.5, 0, 0.3041], ["Cl", "2d", 0.5, 0, 0.5]], "relaxed_in": "r²SCAN+rVV10", "before_relaxation": {"source": "a calculated one from the Alexandria database", "space_group": "Immm", "cell": {"a": 4.727, "b": 6.705, "c": 23.7}, "sites": [["Tl", "2a", 0, 0, 0], ["Tl", "4i", 0, 0, 0.2014], ["Tl", "4i", 0, 0, 0.405], ["Br", "4j", 0.5, 0, 0.1], ["Br", "4j", 0.5, 0, 0.3027], ["Cl", "2d", 0.5, 0, 0.5]]}}, "notes_on_the_results": {"notes": ["Through their 4 Br and 2 Cl, Tl1 and Tl3 each share edges with 12 Tl, and corners with 6 Tl (Tl–Cl/Br–Tl 174 to 180°). Through its 6 Br, Tl2 shares edges with 12 Tl, and corners with 6 Tl (Tl–Br–Tl 175 to 180°).", "The relaxed crystal is itself among the listed phases, one from Alexandria.", "No moments survive from a start with parallel spins.", "The band gap is direct, at the zone-boundary point k = (0.5, 0.5, 0). Here k is in the reciprocal axes of the conventional cell."], "on_the_method": {"known_error": "On compounds with a large volume per atom in our tests, it missed measured formation enthalpies by 0.06 eV per atom and volumes by 1.7% on average. Its competing phases and elements may have used any of our builds. Put on one zero, their energies agreed within 0.13 meV per atom in nine of ten, but about one magnetic run in fifty ended in another state."}}, "run_times": {"relaxation_and_ground_state": ["The learned potential PET-MAD, first guess at the structure, which DFT may not use (10 atoms): 13 s on 4 vCPUs (AMD EPYC).", "Our DFT code, r²SCAN+rVV10 single point, 2 runs (10 atoms): 6 s (15 k-points) and 19 s (25 k-points, spin-polarised) on 4 vCPUs.", "Our DFT code, r²SCAN+rVV10 relaxation (10 atoms, 25 k-points, 5 steps): 13 s on 4 vCPUs (Intel Xeon).", "Our DFT code, r²SCAN+rVV10 relaxation (10 atoms, 120 k-points, 2 steps): 6 s on 16 vCPUs (AMD EPYC).", "Our DFT code, r²SCAN+rVV10 single point with band energies (10 atoms, 25 k-points, bands at 59 k-points): 16 s on 16 vCPUs (Intel Xeon).", "Our DFT code, r²SCAN+rVV10 single point with band energies (10 atoms, 25 k-points, bands at 36 k-points): 13 s on 4 vCPUs (AMD EPYC).", "Our DFT code, r²SCAN+rVV10+SOC single point with band energies, 2 runs (10 atoms, 15 k-points): 8 s (with a search for the band edges over many further k-points) and 14 s (bands at 9 k-points) on 16 vCPUs.", "Together these used 16 vCPU-minutes."]}}